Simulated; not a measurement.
{"property": "hyperfine couplings of a paramagnetic defect, as ESR and ENDOR would see them", "host": "silicon", "formula": "Si", "defect": "Au on a site of Si next to an interstitial vanadium (V, which isn't a vacancy)", "symbol": "Au_Si–V_i", "charge": -1, "spin_S": "3/2", "method": "Every coupling is calculated by DFT, and not measured, in the plane-wave PAW program VASP 6.6.1 (a patched build), with the tensors as in Szász, Hornos, Marsman and Gali (Phys. Rev. B 88, 075202). Each is under its method's name: the screened hybrid HSE06; DD-PBE0, an unscreened hybrid with a share of 1/ε∞ = 0.089 of exact exchange (with ε∞ from HSE06 in our DFT code); the meta-GGA r²SCAN; or the GGA PBEsol. With less exact exchange a trapped carrier tends to spread further. The cell has 216 sites, on r²SCAN's lattice from our DFT code, with the Γ point alone, a cutoff of 400 eV and the PAW files Au, Si_GW and V_pv. The starting structure and the spin came from an earlier search over sites, shapes and spins, in r²SCAN and HSE06 in our DFT code. HSE06 relaxed it at that spin, aiming at forces under 0.05 eV/Å. Each method was then made self-consistent at that one structure and spin, from HSE06's orbitals. To show the one k-point's error, which is probably smaller in the hybrids, PBEsol was also run on a 2×2×2 Monkhorst–Pack mesh. The contact term includes VASP's perturbative term for the core's polarisation at Au and V, which VASP finds with a GGA's potential in every method. It leaves out the frozen core's polarisation at Si. No quadrupole coupling is given for Au, as the field gradient there depends too much on the PAW file or on spin–orbit coupling. No zero-field splitting is given, since this method can't give one for spins on heavier atoms or on separate anions. The calculation is scalar-relativistic, with no spin–orbit coupling, and so has no g shift and no orbital term. It has no vibrations either. Nuclear spins, moments and abundances are from EasySpin's table, after Stone (IAEA INDC(NDS)-0658 and 0650). For V the quadrupole moment is from Stone's later table (INDC(NDS)-0833).", "lab_check": "For transition-metal guests' own nuclei, the method missed its check against 28 measured couplings: HSE06's median error in a coupling's size was 39%, with 8 within 30%. DD-PBE0's was 39%, r²SCAN's 51% and PBEsol's 48%. Even the 16 d³ and d⁵ ions of V to Fe, which have little orbital moment, were all too small in size in HSE06, by 30 to 57%. The 5 d⁷ and d⁸ ions of Co, Ni and Cu, whose orbital term is left out, were all too large, by 15 to 216%. For nuclei other than transition-metal guests' own, the method passed its check against 73 measured couplings of 45 centres: HSE06's median error in a coupling's size was 7%, with 65 within 30%. DD-PBE0's was 7%, r²SCAN's 10% and PBEsol's 19%. HSE06's median error in 16 measured quadrupole couplings' sizes was 8%, and 58 of 71 centres had the point group of their source's model. Signs weren't checked, and many of the measured values were read from abstracts or from others' tables. Another 8 measured centres have no finished calculation.", "known_error": "In tests in HSE06 on a few centres, the largest coupling of the atom with the most spin changed by up to 7% in a cell twice as large (5 centres, in SiC, AlN, Si₃N₄ and HfO₂), by up to 3% with a higher cutoff and finer grids (9 centres), and by under 1% when relaxed further (10). In the first two of those tests, weaker couplings changed by up to 11% and 6%. All of those were at the Γ point. For five more centres in smaller cells of InGaZnO₄, In₂O₃ and ZnO, three of them at a mean-value point, the higher cutoff and finer grids changed none by over 4%. In narrower gaps the spin reaches further, and the errors are larger: for Se⁺ in Si, in PBEsol, 512 sites on a mesh changed the nearest Si's coupling by about 20%, and a weaker one by over a factor of two. Each PAW file was tested on a few small radicals or free ions, against all-electron X2C in PySCF in the same functional, with the coupling's operator by our own code. Each isotope below has VASP's error in a for the worst test with s-like spin, and for the worst with pure p or d spin, whose a comes from polarisation alone, where there was such a test. Those errors are percentages of the all-electron HSE06 value, and a positive one lies on the side away from zero. With p or d spin, much of r²SCAN's and PBEsol's difference from HSE06 in a is this error in the core's treatment, so b and the atoms' spins compare the functionals more fairly. The field gradients weren't tested in that way. Quadrupole couplings of B, Zn, Ga, Ge and In may be somewhat off. Searching 61 defects again, with three times the random moves, found a lower state at 7 of their 183 stable charges (4%).", "definitions": "Couplings are for H = S·A·I, with the state's whole spin S, and include the sign of the isotope's magnetic moment. The isotropic part a is the contact term. The axial part b is half of the dipolar principal value of largest size, so an axial tensor has a + 2b along its axis and a − b across it. At g = 2, 28.0 MHz splits a line by 1 mT. Vzz is the electric field gradient's principal value of largest size, and η is |Vxx − Vyy|/|Vzz|. In the methods other than HSE06, b and Vzz are from the principal values whose axes lie nearest to HSE06's. An atom's spin is the net spin, in electrons, of all the space that is nearer to it than to any other atom, so a vacancy's is shared among its neighbours. The parts by angular momentum are those within its PAW sphere, which misses much of a diffuse orbital and can take in some of a neighbour's. Places are in Å from the defect's middle. They and the axes are in the Cartesian frame of the primitive cell below. A small v is a vacancy.", "notes": ["In PBEsol the largest coupling of the atom with the most spin differs between the one k-point and the mesh by 58% of the larger, so the other methods' values may be rough too.", "Spin lies in the d shell of V. Except in high-spin d⁵ and octahedral d³, the missing orbital term can change its couplings by up to a factor of three, or even their sign."], "structure_in_HSE06": {"in_words": "One V lies between the sites, with 9 Si at 2.49 to 2.72 Å and 1 Au at 2.61 Å. One Au lies on a 4-fold site of Si, with 4 Si at 2.31 to 2.46 Å and 1 V at 2.61 Å. Those two atoms are 2.61 Å apart.", "atoms_as_element_x_y_z_spin": ["V -0.75 -0.75 0.75 2.48", "Au 0.75 0.75 -0.75 -0.04", "Si 2.09 2.09 -2.09 -0.02", "Si -0.76 1.96 0.76 0.00", "Si -0.76 -0.76 -1.96 0.00", "Si 1.96 -0.76 0.76 0.00", "Si 0.73 -2.17 2.17 0.07", "Si -2.17 0.73 2.17 0.07", "Si -2.17 -2.17 -0.73 0.07", "Si -0.74 -0.74 3.47 0.07", "Si -0.74 -3.47 0.74 0.07", "Si -3.47 -0.74 0.74 0.07"]}, "spin_on_all_atoms_by_element": {"HSE06": {"Au": -0.04, "Si": 0.57, "V": 2.48}, "DD-PBE0": {"Au": -0.03, "Si": 0.91, "V": 2.13}, "r²SCAN": {"Au": -0.05, "Si": 0.81, "V": 2.24}, "PBEsol": {"Au": 0.0, "Si": 1.45, "V": 1.56}, "PBEsol on the mesh": {"Au": -0.01, "Si": 1.16, "V": 1.85}}, "isotopes": {"⁵¹V": {"I": "7/2", "γ/2π_MHz/T": 11.213, "Q_barn": -0.052, "natural_abundance_percent": 99.75, "tests_on_radicals": {"with pure d spin": {"all_electron_a_in_HSE06_MHz": -278, "VASP's_error_percent": {"HSE06": 1, "PBEsol": 5}}}}, "¹⁹⁷Au": {"I": "3/2", "γ/2π_MHz/T": 0.741, "Q_barn": 0.547, "natural_abundance_percent": 100.0, "tests_on_radicals": {"with pure d spin": {"all_electron_a_in_HSE06_MHz": -179, "VASP's_error_percent": {"HSE06": -9, "PBEsol": 14}}, "with s-like spin": {"all_electron_a_in_HSE06_MHz": 2786, "VASP's_error_percent": {"HSE06": 5, "r²SCAN": 8, "PBEsol": 12}}, "VASP's_error_in_b_in_HSE06_percent": 25}}, "²⁹Si": {"I": "1/2", "γ/2π_MHz/T": -8.465, "natural_abundance_percent": 4.6832, "tests_on_radicals": {"with s-like spin": {"all_electron_a_in_HSE06_MHz": -416, "VASP's_error_percent": {"HSE06": 1, "r²SCAN": -5, "PBEsol": 2}}, "with pure p spin": {"all_electron_a_in_HSE06_MHz": -145, "VASP's_error_percent": {"HSE06": 3, "r²SCAN": -15, "PBEsol": 8}}, "VASP's_error_in_b_in_HSE06_percent": -1}}}, "about_the_shells": "No symmetry was imposed on the runs. The approximate point group has those of the crystal's operations that keep the nearby atoms within 0.07 Å (0.2 Å in a flexible network, if its bonds match), and the main spins and their couplings within 15%, in HSE06 or on a mesh if one was run. Spins and tensors are averaged over it, since the supercell and its k-point often have less symmetry than the defect. Where they split like nuclei by more than that, the group found is too low. A shell is the nuclei of one element that lie about as far from the defect's middle and whose principal values match within about 5% of the largest, by symmetry or by chance. Its values are their mean, and its place, neighbours and axis are those of one of them. Only the defect's own atoms, those with the most spin and the most strongly coupled are given, and none that lies nearly as close to the defect's image in the next cell. The values are for one frozen structure, whose spin can be gathered on fewer atoms than ESR finds. A real centre that hops or tunnels between like distortions shows their average, and one on another of the host's sites may differ.", "approximate_point_group": "C3v", "shells": [{"nucleus": "⁵¹V", "count": 1, "role": "the defect's own and the one with the most spin in HSE06", "caution": "Some of these results are doubtful; see the notes after them.", "place_Å": "-0.75 -0.75 0.75", "neighbours": "9 Si at 2.49 to 2.72 Å and 1 Au at 2.61 Å", "spin_on_each_atom": {"HSE06": 2.476, "DD-PBE0": 2.127, "r²SCAN": 2.244, "PBEsol": 1.556, "PBEsol on the mesh": 1.855}, "spin_in_its_sphere_in_HSE06": {"s": 0.028, "p": 0.028, "d": 2.223}, "isotropic_a_MHz": {"HSE06": -19.2, "DD-PBE0": -3.31, "PBEsol": 8.72, "PBEsol on the mesh": -6.93}, "core's_part_of_a_in_HSE06_MHz": -193, "axial_b_MHz": {"HSE06": -5.63, "DD-PBE0": -7.38, "r²SCAN": -5.54, "PBEsol": -9.44, "PBEsol on the mesh": -8.73}, "principal_values_in_HSE06_MHz": [-30.5, -13.6, -13.6], "axis_of_b_in_HSE06": "0.58 0.58 -0.58", "quadrupole_coupling_eQVzz/h_MHz": {"HSE06": 1.23, "DD-PBE0": 1.42, "r²SCAN": 1.48, "PBEsol": 1.73, "PBEsol on the mesh": 1.28}, "η_in_HSE06": 0.0, "notes_on_the_results": {"caution": ["Between the one k-point and the mesh, PBEsol differs by over a third in this shell's largest hyperfine coupling, so every method is rough there."]}}, {"nucleus": "¹⁹⁷Au", "count": 1, "role": "the defect's own", "place_Å": "0.75 0.75 -0.75", "from_the_nearest_atom_with_the_most_spin_Å": 2.61, "neighbours": "4 Si at 2.31 to 2.46 Å and 1 V at 2.61 Å", "spin_on_each_atom": {"HSE06": -0.044, "DD-PBE0": -0.034, "r²SCAN": -0.052, "PBEsol": -0.002, "PBEsol on the mesh": -0.014}, "spin_in_its_sphere_in_HSE06": {"s": 0.006, "p": -0.049, "d": 0.028}, "isotropic_a_MHz": {"HSE06": 14.6, "DD-PBE0": 20.8, "r²SCAN": 22.9, "PBEsol": 23.9, "PBEsol on the mesh": 16.1}, "core's_part_of_a_in_HSE06_MHz": -2.17, "axial_b_MHz": {"HSE06": 1.41, "DD-PBE0": 1.3, "r²SCAN": 1.47, "PBEsol": 0.82, "PBEsol on the mesh": 0.87}, "principal_values_in_HSE06_MHz": [17.4, 13.2, 13.2], "axis_of_b_in_HSE06": "0.58 0.58 -0.58"}, {"nucleus": "²⁹Si", "count": 3, "place_Å": "1.96 -0.76 0.76", "from_the_nearest_atom_with_the_most_spin_Å": 2.72, "neighbours": "3 Si at 2.34 to 2.35 Å, 1 Au at 2.46 Å and 1 V at 2.72 Å", "spin_on_each_atom": {"HSE06": -0.002, "DD-PBE0": 0.009, "r²SCAN": -0.003, "PBEsol": 0.03, "PBEsol on the mesh": 0.023}, "spin_in_its_sphere_in_HSE06": {"s": -0.008, "p": -0.008, "d": 0.003}, "isotropic_a_MHz": {"HSE06": 24.3, "DD-PBE0": 19.8, "r²SCAN": 22.3, "PBEsol": 10.7, "PBEsol on the mesh": 14.6}, "axial_b_MHz": {"HSE06": 1.88, "DD-PBE0": 1.95, "r²SCAN": 2.23, "PBEsol": 1.6, "PBEsol on the mesh": 1.52}, "principal_values_in_HSE06_MHz": [28.0, 24.0, 20.8]}, {"nucleus": "²⁹Si", "count": 3, "place_Å": "-2.17 -2.17 -0.73", "from_the_nearest_atom_with_the_most_spin_Å": 2.49, "neighbours": "4 Si at 2.32 to 2.43 Å and 1 V at 2.49 Å", "spin_on_each_atom": {"HSE06": 0.071, "DD-PBE0": 0.087, "r²SCAN": 0.08, "PBEsol": 0.094, "PBEsol on the mesh": 0.097}, "spin_in_its_sphere_in_HSE06": {"s": -0.006, "p": -0.001, "d": 0.014}, "isotropic_a_MHz": {"HSE06": 17.8, "DD-PBE0": 13.7, "r²SCAN": 17.0, "PBEsol": 7.04, "PBEsol on the mesh": 8.68}, "axial_b_MHz": {"HSE06": 0.73, "DD-PBE0": 0.8, "r²SCAN": 0.71, "PBEsol": 0.88, "PBEsol on the mesh": 0.79}, "principal_values_in_HSE06_MHz": [19.3, 17.8, 16.4]}, {"nucleus": "²⁹Si", "count": 3, "place_Å": "2.01 -3.54 3.54", "from_the_nearest_atom_with_the_most_spin_Å": 4.81, "neighbours": "4 Si at 2.32 to 2.36 Å", "spin_on_each_atom": {"HSE06": 0.019, "DD-PBE0": 0.022, "r²SCAN": 0.018, "PBEsol": 0.027, "PBEsol on the mesh": 0.028}, "spin_in_its_sphere_in_HSE06": {"s": 0.005, "p": 0.001, "d": 0.002}, "isotropic_a_MHz": {"HSE06": -14.4, "DD-PBE0": -16.0, "r²SCAN": -16.4, "PBEsol": -17.0, "PBEsol on the mesh": -15.5}, "axial_b_MHz": {"HSE06": -0.57, "DD-PBE0": -0.56, "r²SCAN": -0.46, "PBEsol": -0.64, "PBEsol on the mesh": -0.64}, "principal_values_in_HSE06_MHz": [-15.5, -14.0, -13.7], "axis_of_b_in_HSE06": "0.71 -0.50 0.50"}, {"nucleus": "²⁹Si", "count": 3, "place_Å": "-3.47 -0.74 0.74", "from_the_nearest_atom_with_the_most_spin_Å": 2.72, "neighbours": "4 Si at 2.36 to 2.43 Å and 1 V at 2.72 Å", "spin_on_each_atom": {"HSE06": 0.072, "DD-PBE0": 0.085, "r²SCAN": 0.085, "PBEsol": 0.085, "PBEsol on the mesh": 0.085}, "spin_in_its_sphere_in_HSE06": {"s": -0.001, "p": 0.016, "d": 0.002}, "isotropic_a_MHz": {"HSE06": 5.19, "DD-PBE0": 4.65, "r²SCAN": 3.82, "PBEsol": 2.64, "PBEsol on the mesh": 3.14}, "axial_b_MHz": {"HSE06": -2.59, "DD-PBE0": -2.71, "r²SCAN": -2.89, "PBEsol": -2.56, "PBEsol on the mesh": -2.55}, "principal_values_in_HSE06_MHz": [8.07, 7.49, 0.01], "axis_of_b_in_HSE06": "0.00 0.71 0.71"}, {"nucleus": "²⁹Si", "count": 3, "place_Å": "-4.86 -4.86 -0.61", "from_the_nearest_atom_with_the_most_spin_Å": 5.97, "neighbours": "4 Si at 2.34 to 2.36 Å", "spin_on_each_atom": {"HSE06": 0.01, "DD-PBE0": 0.013, "r²SCAN": 0.013, "PBEsol": 0.016, "PBEsol on the mesh": 0.013}, "spin_in_its_sphere_in_HSE06": {"s": 0.002, "p": 0.003}, "isotropic_a_MHz": {"HSE06": -4.56, "DD-PBE0": -5.53, "r²SCAN": -5.75, "PBEsol": -6.52, "PBEsol on the mesh": -6.34}, "axial_b_MHz": {"HSE06": -0.36, "DD-PBE0": -0.43, "r²SCAN": -0.45, "PBEsol": -0.54, "PBEsol on the mesh": -0.36}, "principal_values_in_HSE06_MHz": [-5.29, -4.23, -4.18], "axis_of_b_in_HSE06": "0.61 0.61 -0.50"}, {"nucleus": "²⁹Si", "count": 6, "place_Å": "-3.46 4.70 0.73", "from_the_nearest_atom_with_the_most_spin_Å": 6.09, "neighbours": "4 Si at 2.35 to 2.36 Å", "spin_on_each_atom": {"HSE06": -0.007, "DD-PBE0": -0.006, "r²SCAN": -0.008, "PBEsol": -0.002, "PBEsol on the mesh": -0.004}, "spin_in_its_sphere_in_HSE06": {"s": -0.001, "p": -0.003}, "isotropic_a_MHz": {"HSE06": 3.0, "DD-PBE0": 2.72, "r²SCAN": 3.57, "PBEsol": 2.0, "PBEsol on the mesh": 2.54}, "axial_b_MHz": {"HSE06": 0.34, "DD-PBE0": 0.35, "r²SCAN": 0.42, "PBEsol": 0.29, "PBEsol on the mesh": 0.23}, "principal_values_in_HSE06_MHz": [3.67, 2.76, 2.56], "axis_of_b_in_HSE06": "0.62 -0.52 -0.59"}], "agreement_between_methods": {"about": "Each is against HSE06. The overlap is 1 − Σ|s − s′|/Σ(|s| + |s′|) over all atoms, and is 1 where their spins are the same. The counts and the mean are over the shells above that have a principal value of 5 MHz or more in HSE06, and the mean is of the changes' sizes, in the principal value whose axis lies nearest to that of HSE06's largest.", "DD-PBE0": {"overlap_of_the_atoms'_spins": 0.89, "shells_with_the_same_sign_of_a": "7 of 7", "same_strongest_shell": false, "mean_change_in_the_largest_principal_value_percent": 21}, "r²SCAN": {"overlap_of_the_atoms'_spins": 0.92, "shells_with_the_same_sign_of_a": "6 of 7", "same_strongest_shell": true, "mean_change_in_the_largest_principal_value_percent": 45}, "PBEsol": {"overlap_of_the_atoms'_spins": 0.71, "shells_with_the_same_sign_of_a": "6 of 7", "same_strongest_shell": false, "mean_change_in_the_largest_principal_value_percent": 44}}, "host_crystal": {"space_group": "Fd-3m", "primitive_cell_Å": ["0.0000 2.7221 -2.7221", "-2.7221 -2.7221 0.0000", "0.0000 2.7221 2.7221"], "supercell_matrix": [[-3, -6, -3], [-3, 0, 3], [-3, 0, -3]], "nearest_image_Å": 16.3}, "run_times": ["a rough start in PBEsol or PBEsol+U, an HSE06 relaxation, and the couplings in HSE06 and then in the three other methods, and in PBEsol on a mesh, in VASP (217 atoms): 10,886 s on 32 vCPUs (AMD EPYC)."]}